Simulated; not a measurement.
{"formula": "CsAlW2O8", "space_group": "P-3m1", "property": "spin–orbit splittings at the band edges", "method": {"name": "r²SCAN with spin–orbit coupling", "program": "dft", "known_error": "In our tests on 11 semiconductors with no atom heavier than tellurium, r²SCAN's split-off energies were typically 5% under the measured ones (in Carrier and Wei, arXiv:cond-mat/0403409), while its gaps are usually too narrow, and its spin splittings have had only one test against measurement (Sakano et al., arXiv:1205.3005)."}, "notes": ["The bands, and so the gap, were made self-consistent with spin–orbit coupling, with no atom moved.", "The crystal has an inversion, which with time reversal keeps every level twofold, so no band's spins are split.", "The remaining notes are on the crystal's structure and ground state.", "In a wide-gap oxide of Ti, V, Nb, Ta, Mo or W, the gap in r²SCAN is typically 0 to 15% below the measured edge of absorption, by our tests."], "values": {"r²SCAN_gap_without_the_coupling_eV": 5.21, "r²SCAN_gap_with_the_coupling_eV": 5.17, "valence_top_at": "A", "conduction_bottom_at": "Γ", "valence_spin_splitting_meV": 0, "valence_spin_splitting_coefficient_α_eV_Å": 0, "conduction_spin_splitting_meV": 0, "conduction_spin_splitting_coefficient_α_eV_Å": 0}, "structure": {"cell": {"a": 5.596, "c": 8.099}, "sites": [["Cs", "1a", 0, 0, 0], ["Al", "1b", 0, 0, 0.5], ["W", "2d", "1/3", "2/3", 0.2967], ["O", "2d", "1/3", "2/3", 0.0818], ["O", "6i", 0.158, 0.842, 0.3638]], "relaxed_in": "r²SCAN", "starting_structure": "a calculated one from the Open Quantum Materials Database"}, "ground_state": {"method": "r²SCAN", "program": "dft", "energy_above_hull_meV_per_atom": 23, "magnetic_order": "none"}, "notes_on_the_results": {"notes": ["Without the coupling, neither edge is a threefold level that lies clear of the other bands, so no split-off energy is given."]}, "run_times": {"this_property": ["r²SCAN+SOC single point with band energies (12 atoms, 48 k-points, with a search for the band edges over many further k-points): 5 s on 16 vCPUs (AMD EPYC)."]}}